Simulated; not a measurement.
{"material": "amorphous La₅₃Te₄₇ oxide", "nominal_atomic_percent": {"La": 19.38, "O": 63.44, "Te": 17.18}, "how_its_cells_were_made": "The learned potential PET-MAD-S 1.6 cooled 6 melts of about 101 atoms (starting temperature 3400 to 3800 K) at 75 to 250 K/ps, with its pressure corrected to DFT's, to 45% of their starting temperature, and then to 300 K in a few ps. VASP, in r²SCAN+rVV10 without spin, then relaxed each glass's atoms and volume at 0 K. Springs kept the hot anions from pairing. So fast a quench leaves more disorder than a real glass has, and the composition may really crystallise or unmix.", "cell": "Number 4 of 6. One cell's values scatter about the glass's.", "atoms_in_the_cell": {"La": 20, "O": 64, "Te": 17}, "structure": {"method": "A learned potential's quench, last relaxed in r²SCAN+rVV10 by our DFT code.", "cubic_cell_side_angstrom": 12.023, "positions_angstrom": {"La": [[4.12, 5.64, 8.95], [7.67, 11.6, 6.9], [9.08, 1.38, 9.62], [2.91, 10.47, 11.9], [0.75, 9.95, 2.63], [8.64, 10.34, 3.25], [7.91, 5.94, 9.54], [10.43, 1.49, 4.6], [9.82, 3.66, 7.03], [5.85, 3.78, 11.92], [4.63, 0.67, 9.44], [6.78, 0.12, 0.56], [4.61, 10.4, 3.28], [6.71, 1.63, 3.96], [10.54, 7.49, 0.6], [0.51, 6.26, 6.8], [8.96, 5.01, 3.42], [3.21, 9.63, 7.12], [8.25, 9.75, 10.42], [0.7, 8.38, 9.68]], "O": [[6.15, 5.24, 7.8], [4.64, 8.8, 5.33], [9.13, 11.58, 11.7], [10.35, 3.02, 2.59], [8.28, 8.19, 8.5], [4.55, 1.75, 11.65], [11.31, 0.24, 2.63], [8.45, 11.34, 8.99], [7.97, 3.62, 8.77], [8.74, 3.27, 4.91], [3.58, 10.03, 9.56], [9.84, 10.13, 6.86], [2.52, 4.61, 7.26], [4.18, 0.83, 3.5], [0.97, 10.52, 8.5], [9.36, 1.51, 7.24], [6.67, 5.56, 3.58], [10.61, 9.44, 10.76], [10.97, 10.0, 4.34], [3.01, 7.95, 11.07], [5.76, 2.08, 1.83], [11.11, 8.01, 7.8], [8.43, 1.3, 2.07], [7.44, 9.49, 5.37], [5.69, 10.32, 7.99], [5.96, 5.65, 10.59], [4.63, 4.74, 1.77], [8.66, 7.52, 2.3], [1.82, 7.85, 7.7], [3.03, 5.15, 11.12], [11.13, 5.86, 4.56], [0.43, 7.55, 2.73], [0.71, 6.69, 11.73], [0.15, 3.62, 6.21], [4.94, 3.21, 9.05], [0.42, 5.77, 9.11], [4.93, 3.47, 4.4], [6.66, 1.34, 8.42], [0.99, 2.15, 3.64], [1.84, 5.39, 4.82], [8.24, 7.45, 11.64], [11.8, 0.09, 6.08], [10.45, 9.82, 1.46], [10.77, 3.44, 9.31], [6.68, 11.48, 2.87], [10.77, 5.61, 1.88], [5.42, 0.31, 5.67], [7.25, 9.55, 0.93], [11.35, 0.26, 9.94], [0.74, 9.72, 0.08], [4.42, 11.74, 1.2], [3.3, 0.12, 7.44], [2.92, 9.48, 2.02], [8.09, 4.09, 1.36], [7.69, 2.17, 11.56], [1.75, 0.11, 1.66], [2.88, 10.99, 5.01], [8.61, 0.13, 4.7], [9.47, 5.99, 7.38], [10.2, 5.79, 10.75], [2.16, 0.31, 10.31], [5.83, 10.98, 10.69], [4.63, 7.87, 8.29], [6.24, 8.45, 3.23]], "Te": [[3.56, 0.68, 5.56], [0.25, 5.71, 3.06], [7.13, 7.7, 1.21], [2.54, 6.55, 0.22], [1.97, 3.7, 5.7], [0.9, 0.35, 8.92], [11.68, 4.67, 10.42], [6.32, 8.03, 5.08], [11.0, 10.93, 11.96], [9.4, 7.9, 7.02], [0.5, 1.53, 1.97], [11.57, 10.28, 6.12], [6.36, 3.25, 7.77], [4.84, 5.13, 3.58], [9.23, 2.61, 1.0], [5.3, 9.24, 9.48], [3.94, 1.53, 1.6]]}}, "density": {"method": "The volume that VASP's r²SCAN+rVV10 gave after the learned potential's quench.", "known_error": "It was 4% from the measured density (root mean square) in 45 oxide glasses and dense films.", "g_per_cm3": 5.71}, "thermal_conductivity": {"method": "Calculated by the harmonic theory of Allen and Feldman, in r²SCAN+rVV10 without spin, by our plane-wave PAW DFT code. That relaxed the cell's atoms again at its volume, to 0.003 eV/Å, and found its force constants by perturbation theory, at 500 eV and Γ. They were interpolated to 4×4×4 wavevectors, with the long-ranged forces of the Born charges. A mode's diffusivity sums its couplings to the others by the heat flux, and we gave that sum's delta function a Gaussian's standard deviation of 0.8 meV, which is four spacings of the lower half of the modes. The modes have Bose–Einstein statistics, and the structure is frozen at every temperature. Anharmonicity, the long free paths of sound waves, any electrons' heat and a film's interfaces are left out.", "known_error": "It usually reads low, and it failed its check on films. For about 55 bulk oxide glasses at room temperature, it gave a median 0.8 of the measured value, and 0.65 to 1.1 for eight in ten. About a quarter of those were measured as diffusivities, which we multiplied by our own heat capacities. For 19 oxide and nitride films the median was 0.8 too, but that range was 0.5 to 1.6, and it predicted the changes between one laboratory's films no better than assuming none. In–Zn and In–Ga–Zn oxides read 0.45 to 0.75, and no oxide of Hf or Zr could be checked. Other temperatures are nearly unchecked, and the cold values can be much lower still, as Si₃N₄'s was at 100 K.", "cautions": ["Some of these results are doubtful; see the notes after them."], "at_300_k_w_per_m_k": 0.498, "along_x_y_and_z_at_300_k_w_per_m_k": [0.488, 0.474, 0.532], "by_temperature_w_per_m_k": {"100 K": 0.302, "150 K": 0.383, "200 K": 0.437, "250 K": 0.473, "300 K": 0.498, "400 K": 0.528, "500 K": 0.545, "600 K": 0.555}, "notes_on_the_results": {"cautions": ["In this cell, some interpolated modes away from Γ are imaginary, and are left out."]}}, "dielectric_response": {"method": "Perturbation theory in r²SCAN+rVV10 by our DFT code, on a shifted 2×2×2 mesh, with the ions' part from the harmonic modes at Γ. One soft mode can dominate that part in a cell.", "known_error": "These weren't themselves checked against measurements. In 356 oxide cells both constants were a median 2% above those of a method in VASP, whose static constant erred by about 25% against measured oxides. That one was 1.6 to 1.8 times too high for five of nine films with much La or Zr, and only 0.4 to 0.6 of the four highest measured constants, those of Nb₂O₅, SrTa₂O₆, LaLuO₃ and a bismuth borate.", "electronic_dielectric_constant": 4.03, "static_dielectric_constant": 17.5, "mean_born_charges_e": {"La": 4.17, "O": -2.22, "Te": 3.45}}, "notes_on_the_results": {"remarks": ["1 of the 6 melts showed Bragg peaks at first, and ended amorphous only when cooled again, faster."]}, "run_times": ["r²SCAN+rVV10 relaxation, perturbation theory with a field and Allen–Feldman sums in our DFT code (101 atoms): 806 s on 16 vCPUs (AMD EPYC)."]}